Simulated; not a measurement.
{"formula": "C20H16Cl2O4", "space_group": "P-1", "property": "orbital make-up of the electronic states", "method": {"name": "r²SCAN+rVV10, with Löwdin's projections of the states", "program": "our DFT code", "known_error": "In our tests on 61 crystals, our DFT code and VASP agreed within 0.05 eV on a centre and 1 point on a share nine times in ten, but another choice of orbitals often changes a share by 10 to 60% of itself, and typically moves a centre by 0.1 eV, or by 0.3 for an early metal's d and 0.7 for a metal's p."}, "notes": ["Our DFT code projects the states on free atoms' orbitals, made orthogonal by Löwdin's method, and our own script averages over energy, so counts and shares are approximate.", "A shell's centre is the mean energy of the middle 80% of its filled states, over all its element's atoms, and its marks are the means around their 10% and 90% points. Its count includes its share of the bonds, so a formally empty shell has one too.", "What a shell has below the lowest energy that is counted, as in the 2s bands of N, O and F, is left out, so its count can be short.", "Energies are from the valence-band top, and states are counted down to −12 eV. A shell may have gaps between its marks, so its centre is a mean and needn't be a level. Weight in a distant band can pull a mark far out, and the centre too.", "The shares of the highest filled and the lowest empty state are means over any states that are degenerate with them. Those within 0.3 eV can differ, since a flatter band nearby can outweigh that state.", "The rest of the states lies in shells that aren't named, such as most elements' outer s, or in no orbital, as between the atoms.", "The remaining notes are on the crystal's structure and ground state.", "In a crystal of molecules, the gap in r²SCAN+rVV10 was typically 35 to 45% narrower than by G₀W₀ in our tests."], "structure": {"cell": {"a": 3.836, "b": 8.464, "c": 13.466, "alpha": 78.95, "beta": 86.91, "gamma": 76.59}, "sites": [["C", "2i", 0.0284, 0.0072, 0.4463], ["C", "2i", 0.1516, 0.1288, 0.385], ["C", "2i", 0.2528, 0.2692, 0.4156], ["C", "2i", 0.273, 0.1955, 0.9263], ["C", "2i", 0.3186, 0.1364, 0.8361], ["C", "2i", 0.3255, 0.3527, 0.9253], ["C", "2i", 0.416, 0.2285, 0.7469], ["C", "2i", 0.4262, 0.5186, 0.3511], ["C", "2i", 0.421, 0.4482, 0.8367], ["C", "2i", 0.4685, 0.3861, 0.7471], ["H", "2i", 0.0361, 0.0879, 0.5882], ["H", "2i", 0.1785, 0.1273, 0.3047], ["H", "2i", 0.1968, 0.1211, 0.995], ["H", "2i", 0.1976, 0.5924, 0.3863], ["H", "2i", 0.2918, 0.4006, 0.9952], ["H", "2i", 0.3573, 0.5161, 0.5938], ["H", "2i", 0.4503, 0.1793, 0.6775], ["H", "2i", 0.4639, 0.5701, 0.837], ["O", "2i", 0.2664, 0.2953, 0.501], ["O", "2i", 0.3319, 0.3723, 0.3328], ["Cl", "2i", 0.2561, 0.939, 0.835]], "relaxed_in": "r²SCAN+rVV10", "starting_structure": "a measured one from the Crystallography Open Database"}, "values": {"filled_shells": {"C 2p": {"electrons_per_atom": 2.7, "centre_eV": -4.48, "lower_mark_eV": -8.8, "upper_mark_eV": -0.5}, "H 1s": {"electrons_per_atom": 0.7, "centre_eV": -5.28, "lower_mark_eV": -9.2, "upper_mark_eV": -2.4}, "O 2p": {"electrons_per_atom": 4.4, "centre_eV": -3.73, "lower_mark_eV": -7.6, "upper_mark_eV": -0.9}, "Cl 3p": {"electrons_per_atom": 5.1, "centre_eV": -2.79, "lower_mark_eV": -6.0, "upper_mark_eV": -1.0}}, "shares_within_0.3_eV_of_the_valence_band_top_percent": {"C 2p": 81, "Cl 3p": 14, "H 1s": 2, "O 2p": 2, "the rest": 1}, "shares_within_0.3_eV_of_the_conduction_band_bottom_percent": {"C 2p": 77, "O 2p": 19, "H 1s": 1, "the rest": 3}, "shares_of_the_highest_filled_state_percent": {"C 2p": 80, "Cl 3p": 14, "H 1s": 3, "O 2p": 3}, "shares_of_the_lowest_empty_state_percent": {"C 2p": 77, "O 2p": 20, "H 1s": 1, "the rest": 2}}, "ground_state": {"method": "r²SCAN+rVV10", "program": "our DFT code", "energy_above_hull_meV_per_atom": 241, "magnetic_order": "none"}, "notes_on_the_results": {"notes": ["The remaining notes are on the crystal's structure and ground state.", "Its volume ends 6% smaller than in the measured structure from which it began. The calculation leaves out thermal and zero-point expansion."]}, "run_times": {"this_property": ["Our DFT code, r²SCAN+rVV10 single point with density of states (42 atoms, 63 k-points, 525-point k-mesh for the density of states): 68 s on 16 vCPUs (AMD EPYC)."]}}